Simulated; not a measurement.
{"series": "Exchange of hydroxide, oxide or water for H₃PO₄, to give M(V) with 1 × phosphate, at a net charge of −1", "what_changes": "the element M", "about": "These values are gathered from the members' own records, and the series may have further members that aren't given here. A pair of members is compared in the methods that have both. The methods disagree on it if two put it in opposite orders, each by more than any stated margin, and it's otherwise too close to tell if one is within that margin. Signs are counted likewise. A percentage is null where the mean size is within the margin. Agreement between methods doesn't show that they're right.", "quantities": [{"quantity": "log₁₀ K of exchange, with 12 outer waters", "methods_and_checks": ["Single points in def2-TZVPD and SMD water, with any CCSD(T) in a local approximation (DLPNO) and near its basis limit, on B3LYP-D4's structures and vibrations of the lowest forms that a learned potential proposed, at 25 °C. Any CCSD(T) has ωB97M-V's outer waters. All methods share their arrangements, which scatter by about 6 kJ/mol a solute, so small differences between members may be chance. We found too few measured constants of this sort to check it. As a rough guide, this is the check of our binding constants. Against 553 binding constants that were measured, or follow from measured constants, ωB97M-V's values with 12 outer waters were 2.5 powers of ten off on average (50% of their mean size), with a mean error of +1.8.", {"for": ["V", "Nb", "Ta"], "about": "The local approximation can err more for a metal's oxo ions than for other species. On seven such reactions it was within 0.04 eV of canonical CCSD(T) for four, and off by 1.0, 2.2 and 2.3 powers of ten for the rest, the last being for HMnO₄'s pKa with no outer waters, which it puts at −2.0 against the canonical −4.3 (about 50% off)."}], "members": [{"member": "V", "note": "[VO₂(OH)₂]⁻ + H₃PO₄ ⇌ [VO₂(H₂PO₄)(OH)]⁻ + H₂O. Its record lists a doubt.", "ωB97M-V": 3.5, "PBE0-D3(BJ)": 2.7, "r²SCAN-D4": 1.3, "CCSD(T)": 4.4}, {"member": "As", "note": "[AsO₂(OH)₂]⁻ + H₃PO₄ ⇌ [As(HPO₄)(OH)₄]⁻.", "ωB97M-V": -4.9, "PBE0-D3(BJ)": -8.7, "r²SCAN-D4": -8.3, "CCSD(T)": -8.4}, {"member": "Nb", "note": "[NbO(OH)₄(H₂O)]⁻ + H₃PO₄ ⇌ [NbO(HPO₄)(OH)₂(H₂O)]⁻ + 2 H₂O.", "ωB97M-V": 4.6, "PBE0-D3(BJ)": 5.0, "r²SCAN-D4": 2.6, "CCSD(T)": 6.2}, {"member": "Sb", "note": "[Sb(OH)₆]⁻ + H₃PO₄ ⇌ [Sb(H₂PO₄)(OH)₅]⁻ + H₂O.", "ωB97M-V": 1.7, "PBE0-D3(BJ)": 0.8, "r²SCAN-D4": -0.9, "CCSD(T)": 2.0}, {"member": "Ta", "note": "[TaO(OH)₄(H₂O)]⁻ + H₃PO₄ ⇌ [Ta(HPO₄)(OH)₄(H₂O)]⁻ + H₂O.", "ωB97M-V": 6.2, "PBE0-D3(BJ)": 6.1, "r²SCAN-D4": 4.7}]}, {"quantity": "log₁₀ K of exchange, with no outer waters", "methods_and_checks": ["Single points in def2-TZVPD and SMD water, with any CCSD(T) in a local approximation (DLPNO) and near its basis limit, on B3LYP-D4's structures and vibrations of the lowest forms that a learned potential proposed, at 25 °C. Each species' form was chosen by ωB97M-V, allowing for outer waters, and so needn't be its lowest without them, or in another method. We found too few measured constants of this sort to check it. As a rough guide, this is the check of our binding constants. Against 553 binding constants that were measured, or follow from measured constants, ωB97M-V's values with no outer waters were 9.3 powers of ten off on average (185% of their mean size), with a mean error of +9.3.", {"for": ["V", "Nb", "Ta"], "about": "The local approximation can err more for a metal's oxo ions than for other species. On seven such reactions it was within 0.04 eV of canonical CCSD(T) for four, and off by 1.0, 2.2 and 2.3 powers of ten for the rest, the last being for HMnO₄'s pKa with no outer waters, which it puts at −2.0 against the canonical −4.3 (about 50% off)."}], "members": [{"member": "V", "note": "[VO₂(OH)₂]⁻ + H₃PO₄ ⇌ [VO₂(H₂PO₄)(OH)]⁻ + H₂O. Its record lists a doubt.", "ωB97M-V": 4.6, "PBE0-D3(BJ)": 4.7, "r²SCAN-D4": 4.3, "LC-ωPBE-D3(BJ)": 5.1, "CCSD(T)": 5.5}, {"member": "As", "note": "[AsO₂(OH)₂]⁻ + H₃PO₄ ⇌ [As(HPO₄)(OH)₄]⁻.", "ωB97M-V": 1.5, "PBE0-D3(BJ)": 1.7, "r²SCAN-D4": 2.5, "LC-ωPBE-D3(BJ)": 1.8, "CCSD(T)": -1.9}, {"member": "Nb", "note": "[NbO(OH)₄(H₂O)]⁻ + H₃PO₄ ⇌ [NbO(HPO₄)(OH)₂(H₂O)]⁻ + 2 H₂O.", "ωB97M-V": 14.2, "PBE0-D3(BJ)": 14.7, "r²SCAN-D4": 13.7, "LC-ωPBE-D3(BJ)": 15.1, "CCSD(T)": 15.7}, {"member": "Sb", "note": "[Sb(OH)₆]⁻ + H₃PO₄ ⇌ [Sb(H₂PO₄)(OH)₅]⁻ + H₂O.", "ωB97M-V": 7.7, "PBE0-D3(BJ)": 8.7, "r²SCAN-D4": 8.1, "LC-ωPBE-D3(BJ)": 8.5, "CCSD(T)": 8.0}, {"member": "Ta", "note": "[TaO(OH)₄(H₂O)]⁻ + H₃PO₄ ⇌ [Ta(HPO₄)(OH)₄(H₂O)]⁻ + H₂O.", "ωB97M-V": 12.7, "PBE0-D3(BJ)": 13.6, "r²SCAN-D4": 13.7, "LC-ωPBE-D3(BJ)": 13.9}]}, {"quantity": "the product's shortest bond from the centre to that ligand, in Å", "methods_and_checks": ["B3LYP-D4 in C-PCM water, with no outer waters. Each species' form was chosen by ωB97M-V, allowing for outer waters, and so needn't be its lowest without them, or in another method."], "members": [{"member": "V", "note": "In [VO₂(H₂PO₄)(OH)]⁻.", "B3LYP-D4": 1.882}, {"member": "As", "note": "In [As(HPO₄)(OH)₄]⁻.", "B3LYP-D4": 1.883}, {"member": "Nb", "note": "In [NbO(HPO₄)(OH)₂(H₂O)]⁻.", "B3LYP-D4": 2.145}, {"member": "Sb", "note": "In [Sb(H₂PO₄)(OH)₅]⁻.", "B3LYP-D4": 2.08}, {"member": "Ta", "note": "In [Ta(HPO₄)(OH)₄(H₂O)]⁻.", "B3LYP-D4": 2.006}]}]}